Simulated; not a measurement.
{"series": "The Σ37 (750)[001] symmetric tilt boundary in fcc crystals", "what_changes": "the crystal", "about": "These values are gathered from the members' own records, and the series may have further members that aren't given here. A pair of members is compared in the methods that have both. The methods disagree on it if two put it in opposite orders, each by more than any stated margin, and it's otherwise too close to tell if one is within that margin. Signs are counted likewise. A percentage is null where the mean size is within the margin. Agreement between methods doesn't show that they're right.", "quantities": [{"quantity": "the boundary's energy, in J/m²", "methods_and_checks": ["DFT at 0 K in the DFT code, on the lowest form that a search with potentials found, but for any that was set aside. r²SCAN relaxed it, and PBEsol and RPBE are single points, scaled to their own bulk volumes. The parted faces keep the boundary's repeat, with no larger reconstruction, and may keep part of the boundary. This sort missed its lab check, of clean boundaries in metals. The median of three of our higher-energy boundaries stood for a polycrystal. The energies were measured hot, and ours are at 0 K. Works of separation are unchecked."], "members": [{"member": "Al", "r²SCAN": 0.578, "PBEsol": 0.493, "RPBE": 0.439}, {"member": "Cu", "r²SCAN": 0.774, "PBEsol": 0.809, "RPBE": 0.637}, {"member": "Rh", "r²SCAN": 1.502, "PBEsol": 1.638, "RPBE": 1.344}], "agreement": {"margin": 0.02, "all methods": {"on_each_member's_sign": {"agree": 3, "disagree": 0}, "on_each_pair's_order": {"agree": 3, "disagree": 0}}, "PBEsol against r²SCAN": {"on_each_member's_sign": {"agree": 3, "disagree": 0}, "on_each_pair's_order": {"agree": 3, "disagree": 0}, "mean_difference": 0.0287, "mean_absolute_difference_as_percent_of_the_mean_size": 9.0, "mean_absolute_difference_in_changes_between_members_as_percent_of_their_mean_size": 23.9}, "RPBE against r²SCAN": {"on_each_member's_sign": {"agree": 3, "disagree": 0}, "on_each_pair's_order": {"agree": 3, "disagree": 0}, "mean_difference": -0.145, "mean_absolute_difference_as_percent_of_the_mean_size": 15.2, "mean_absolute_difference_in_changes_between_members_as_percent_of_their_mean_size": 2.3}}}, {"quantity": "the work of separation, in J/m²", "methods_and_checks": ["DFT at 0 K in the DFT code, on the lowest form that a search with potentials found, but for any that was set aside. r²SCAN relaxed it, and PBEsol and RPBE are single points, scaled to their own bulk volumes. The parted faces keep the boundary's repeat, with no larger reconstruction, and may keep part of the boundary. This sort missed its lab check, of clean boundaries in metals. The median of three of our higher-energy boundaries stood for a polycrystal. The energies were measured hot, and ours are at 0 K. Works of separation are unchecked."], "members": [{"member": "Al", "r²SCAN": 1.75, "PBEsol": 1.91, "RPBE": 1.45}, {"member": "Cu", "r²SCAN": 3.06, "PBEsol": 3.22, "RPBE": 2.15}, {"member": "Rh", "r²SCAN": 3.96, "PBEsol": 4.36, "RPBE": 3.14}], "agreement": {"margin": 0.04, "all methods": {"on_each_member's_sign": {"agree": 3, "disagree": 0}, "on_each_pair's_order": {"agree": 3, "disagree": 0}}, "PBEsol against r²SCAN": {"on_each_member's_sign": {"agree": 3, "disagree": 0}, "on_each_pair's_order": {"agree": 3, "disagree": 0}, "mean_difference": 0.24, "mean_absolute_difference_as_percent_of_the_mean_size": 8.2, "mean_absolute_difference_in_changes_between_members_as_percent_of_their_mean_size": 10.9}, "RPBE against r²SCAN": {"on_each_member's_sign": {"agree": 3, "disagree": 0}, "on_each_pair's_order": {"agree": 3, "disagree": 0}, "mean_difference": -0.677, "mean_absolute_difference_as_percent_of_the_mean_size": 23.1, "mean_absolute_difference_in_changes_between_members_as_percent_of_their_mean_size": 27.6}}}, {"quantity": "the excess volume, in Å³/Å²", "methods_and_checks": ["DFT at 0 K in the DFT code, on the lowest form that a search with potentials found, but for any that was set aside. r²SCAN relaxed it, and PBEsol and RPBE are single points, scaled to their own bulk volumes. The parted faces keep the boundary's repeat, with no larger reconstruction, and may keep part of the boundary. This sort missed its lab check, of clean boundaries in metals. The median of three of our higher-energy boundaries stood for a polycrystal. The energies were measured hot, and ours are at 0 K. Works of separation are unchecked."], "members": [{"member": "Al", "r²SCAN": 0.32}, {"member": "Cu", "r²SCAN": 0.2}, {"member": "Rh", "r²SCAN": 0.3}]}]}